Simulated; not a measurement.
{"formula": "NaTl2GaI4", "space_group": "P2/m", "property": "band gap", "method": {"name": "HSE06, without phonons or spin–orbit coupling, but for the values that name the coupling", "program": "dft", "known_error": "In our tests on ten halides of Tl or Pb, HSE06 without spin–orbit coupling missed the measured gap by 0.3 eV on average, either way."}, "notes": ["The change that spin–orbit coupling makes to the gap is from HSE06 made self-consistent with it.", "In our tests on five halides of Tl or Pb, HSE06's gap with the coupling was 0.4 to 1.0 eV narrower than the measured one.", "Coordinates of k are in the reciprocal axes of the conventional cell."], "structure": {"cell": {"a": 8.147, "b": 4.688, "c": 8.349, "beta": 108.86}, "sites": [["Na", "1a", 0, 0, 0], ["Tl", "1f", 0, 0.5, 0.5], ["Tl", "1g", 0.5, 0, 0.5], ["Ga", "1e", 0.5, 0.5, 0], ["I", "2m", 0.2538, 0, 0.7726], ["I", "2n", 0.2382, 0.5, 0.2252]], "relaxed_in": "r²SCAN+rVV10", "starting_structure": "a calculated one from the Alexandria database"}, "values": {"band_gap_eV": 2.19, "gap_type": "indirect", "valence_top_at": "Γ", "conduction_bottom_at": "zone-boundary point k = (0.5, 0.5, −0.5)", "least_direct_gap_eV": 2.26, "least_direct_gap_at": "zone-boundary point k = (0.5, 0.5, −0.5)", "band_gap_with_spin_orbit_eV": 1.96, "least_direct_gap_with_spin_orbit_eV": 2.03}, "ground_state": {"method": "r²SCAN+rVV10", "program": "dft", "energy_above_hull_meV_per_atom": 60, "band_gap_eV": 1.87, "band_gap_with_spin_orbit_eV": 1.65, "magnetic_order": "none"}, "run_times": {"this_property": ["HSE06 single point with band energies, 2 runs (8 atoms): 11 s (12 k-points, bands at 1 k-point) and 12 s (45 k-points, bands at 4 k-points) on 16 vCPUs.", "HSE06+SOC single point with band energies (8 atoms, 12 k-points, bands at 1 k-point): 51 s on 16 vCPUs (Intel Xeon).", "Together these used 20 vCPU-minutes."]}}